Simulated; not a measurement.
{"material": "amorphous Hf₀.₇Zn₀.₃O₁.₇ on 4H-SiC", "family": "amorphous insulators on GaN and silicon carbide", "design": {"channel": "4H-SiC", "host": "Hf", "guest": "Zn", "share": 0.3, "nitrogen": 0}, "what": "one cell of amorphous Hf₀.₇Zn₀.₃O₁.₇", "formula": "Hf28Zn12O68", "method": "Quenched from the melt with the learned potential PET-MAD, which also gave the vibrations, and relaxed with its cell in r²SCAN (our DFT code). The gap with vibrations is from one snapshot, so its difference from the gap at rest is noisy. A gap is at Γ. It passes over one filled level for every 20 anions, and up to as many empty ones that are spread over fewer than ten atoms. The optical permittivity is from r²SCAN in VASP.", "check_against_measurements": {"summary": "Barriers for holes were compared with 18 photoemission values from three groups, mostly of simple oxides on GaN. A change of insulator within one group's values was 0.63 eV off, against 1.03 eV for predicting no change, but among the metal oxides alone it was hardly better than predicting no change. Barriers for electrons failed the same check (1.6 eV off, no better than no change), and oxynitrides, the interface's own dipole and the other properties are unchecked.", "properties": {"barrier for holes": {"bar": "missed, with an error in a change of 0.63 eV, where 0.5 was allowed and predicting no change gives 1.03", "least_change_taken_as_resolved": "0.65 eV"}}, "failed": {"barrier for electrons": "an error in a change of 1.63 eV, against a bar of 0.50 and 1.60 for predicting no change"}}, "known_limit": "Against 12 measured cases on GaN and SiC, ten of this method's conduction edges were within about 0.8 eV, as often high as low. MgO's was about 3 eV too low, and that of an oxide of Al and Ti 1.5 eV too high. So a change in the barrier for electrons between insulators was no better than predicting none.", "caveats": ["By our own rule, a cell is partly crystallised if its cations' strongest Bragg peak is over half a perfect crystal's. Glassy ones have 0.15 to 0.4 of it, and some lie between.", "The hybrid's gaps of these glasses can miss those of real films by about 2 eV either way. Silica's is 9.9 eV against a measured 8.9 (Afanas'ev and Stesmans, 2000), and MgO's barriers on GaN are 2.3 eV for holes and 0.1 for electrons, against a measured 1.2 and 2.8 (Supardan and colleagues, 2019)."], "quench_ps": 15.0, "partly_crystallised": false, "density_g_cm3": 8.192, "optical_permittivity_zz": 4.027, "gap_ev": {"r2scan": 3.786, "hse06": 4.976, "dielectric_dependent_pbe0": 5.702, "dielectric_dependent_pbe0_with_vibrations": 5.543}, "cations": {"Hf": {"anions_around": 6.143, "median_bond_angstrom": 2.092}, "Zn": {"anions_around": 4.083, "median_bond_angstrom": 1.99}}, "largest_force_left_ev_angstrom": 0.041, "structure_from_learned_potential": {"lattice_angstrom": [[11.209, 0.0, 0.0], [0.0, 11.209, 0.0], [0.0, 0.0, 11.209]], "sites_fractional": [["Zn", 0.9032, 0.7653, 0.0275], ["O", 0.9862, 0.2914, 0.2124], ["O", 0.0381, 0.2543, 0.9236], ["Hf", 0.4969, 0.5744, 0.8697], ["Hf", 0.0266, 0.1794, 0.52], ["Zn", 0.5792, 0.675, 0.5967], ["O", 0.1908, 0.0784, 0.1171], ["Hf", 0.3427, 0.5633, 0.4068], ["Hf", 0.8129, 0.2331, 0.2603], ["O", 0.1219, 0.2939, 0.6621], ["Hf", 0.2362, 0.1194, 0.289], ["O", 0.6193, 0.5541, 0.0098], ["O", 0.212, 0.1716, 0.4761], ["Hf", 0.924, 0.9665, 0.3132], ["Hf", 0.2884, 0.0038, 0.7556], ["Hf", 0.4503, 0.2448, 0.8361], ["Zn", 0.1893, 0.1827, 0.9758], ["O", 0.011, 0.3541, 0.4433], ["Hf", 0.7341, 0.0641, 0.0071], ["O", 0.5814, 0.544, 0.7167], ["O", 0.2356, 0.4376, 0.4727], ["O", 0.3964, 0.3722, 0.702], ["O", 0.5169, 0.7601, 0.0776], ["Hf", 0.742, 0.7992, 0.8117], ["O", 0.0425, 0.8034, 0.4159], ["O", 0.8008, 0.2376, 0.0779], ["Hf", 0.234, 0.4769, 0.9539], ["O", 0.4418, 0.9219, 0.7558], ["O", 0.0423, 0.8998, 0.1945], ["O", 0.3213, 0.5791, 0.8343], ["O", 0.3103, 0.7203, 0.4896], ["O", 0.8722, 0.1384, 0.4065], ["O", 0.5302, 0.3947, 0.8955], ["O", 0.8914, 0.2568, 0.6378], ["Hf", 0.6546, 0.827, 0.1645], ["O", 0.3179, 0.8644, 0.9856], ["O", 0.3429, 0.1567, 0.6971], ["O", 0.5774, 0.8977, 0.3075], ["O", 0.2959, 0.3122, 0.9311], ["Hf", 0.5192, 0.5617, 0.1624], ["O", 0.2998, 0.9561, 0.3603], ["O", 0.2181, 0.9028, 0.6309], ["O", 0.1238, 0.4393, 0.0993], ["Zn", 0.9763, 0.6164, 0.7868], ["Hf", 0.4245, 0.8331, 0.3891], ["O", 0.0062, 0.8772, 0.941], ["O", 0.0356, 0.0553, 0.6437], ["Zn", 0.332, 0.7239, 0.1043], ["O", 0.8228, 0.3567, 0.8736], ["Hf", 0.6815, 0.3767, 0.0006], ["O", 0.8274, 0.4738, 0.0931], ["O", 0.9882, 0.5484, 0.2668], ["Hf", 0.4917, 0.8922, 0.9316], ["O", 0.4027, 0.0826, 0.9185], ["O", 0.593, 0.2226, 0.7234], ["Zn", 0.6622, 0.9169, 0.4658], ["O", 0.3733, 0.5581, 0.0524], ["O", 0.2382, 0.2924, 0.2696], ["O", 0.1544, 0.0287, 0.8772], ["O", 0.6031, 0.1976, 0.9761], ["O", 0.5678, 0.7445, 0.8484], ["O", 0.4139, 0.1495, 0.2306], ["Hf", 0.0645, 0.7135, 0.2563], ["O", 0.9213, 0.49, 0.6729], ["O", 0.5918, 0.3832, 0.1645], ["O", 0.7966, 0.4004, 0.3346], ["O", 0.5766, 0.9817, 0.0753], ["O", 0.411, 0.6946, 0.2741], ["Hf", 0.8639, 0.4314, 0.5148], ["Hf", 0.893, 0.7535, 0.5518], ["Hf", 0.9882, 0.3502, 0.7687], ["Zn", 0.4675, 0.1185, 0.0763], ["O", 0.7598, 0.8685, 0.0162], ["O", 0.0704, 0.0537, 0.374], ["Hf", 0.2825, 0.2979, 0.58], ["Zn", 0.1943, 0.732, 0.6089], ["O", 0.7385, 0.7259, 0.6448], ["Hf", 0.1174, 0.4168, 0.2998], ["O", 0.8473, 0.6044, 0.4544], ["Hf", 0.9784, 0.997, 0.7999], ["O", 0.8531, 0.682, 0.8841], ["O", 0.6575, 0.6552, 0.2416], ["O", 0.4257, 0.461, 0.2828], ["Hf", 0.8134, 0.5603, 0.2526], ["Zn", 0.5738, 0.0304, 0.7035], ["O", 0.5013, 0.5457, 0.5006], ["Hf", 0.4922, 0.2929, 0.3012], ["O", 0.8244, 0.8731, 0.4302], ["O", 0.67, 0.0456, 0.5708], ["O", 0.1607, 0.736, 0.1037], ["O", 0.1949, 0.5883, 0.301], ["O", 0.8459, 0.0961, 0.8637], ["O", 0.5302, 0.8219, 0.5293], ["O", 0.0677, 0.4884, 0.8704], ["Zn", 0.7605, 0.2239, 0.762], ["O", 0.7044, 0.356, 0.5467], ["O", 0.6512, 0.968, 0.8504], ["O", 0.6463, 0.2083, 0.3293], ["Hf", 0.9664, 0.3619, 0.0496], ["Hf", 0.5449, 0.4067, 0.6055], ["Hf", 0.1481, 0.9139, 0.0421], ["O", 0.8798, 0.7332, 0.1966], ["O", 0.4518, 0.2992, 0.4778], ["O", 0.0379, 0.702, 0.6489], ["Zn", 0.1602, 0.9316, 0.4729], ["O", 0.8791, 0.8788, 0.7157], ["O", 0.8095, 0.0361, 0.1905], ["Zn", 0.7031, 0.1874, 0.4967]]}, "structure_after_r2scan": {"lattice_angstrom": [[11.374, 0.098, 0.091], [0.098, 11.242, 0.051], [0.091, 0.051, 10.893]], "sites_fractional": [["Zn", 0.9004, 0.7739, 0.0293], ["O", 0.9868, 0.3052, 0.2036], ["O", 0.0253, 0.2759, 0.9433], ["Hf", 0.4923, 0.5821, 0.8632], ["Hf", 0.031, 0.1775, 0.5152], ["Zn", 0.5923, 0.6603, 0.586], ["O", 0.198, 0.0702, 0.1184], ["Hf", 0.3411, 0.5581, 0.4146], ["Hf", 0.8211, 0.2396, 0.2485], ["O", 0.1161, 0.288, 0.6695], ["Hf", 0.2391, 0.1097, 0.297], ["O", 0.6131, 0.5591, 0.001], ["O", 0.2142, 0.1676, 0.4811], ["Hf", 0.9269, 0.969, 0.313], ["Hf", 0.2868, 0.9967, 0.7752], ["Hf", 0.4437, 0.2455, 0.8432], ["Zn", 0.1716, 0.1924, 0.9871], ["O", 0.0121, 0.356, 0.4431], ["Hf", 0.7325, 0.0672, 0.0065], ["O", 0.5808, 0.5373, 0.7134], ["O", 0.236, 0.4282, 0.4727], ["O", 0.3908, 0.376, 0.7045], ["O", 0.4995, 0.772, 0.0743], ["Hf", 0.7403, 0.7951, 0.8059], ["O", 0.0419, 0.8068, 0.4144], ["O", 0.7811, 0.2371, 0.0726], ["Hf", 0.2378, 0.4828, 0.9433], ["O", 0.4487, 0.9353, 0.7457], ["O", 0.0377, 0.8977, 0.1849], ["O", 0.309, 0.603, 0.81], ["O", 0.32, 0.7083, 0.5138], ["O", 0.8791, 0.1423, 0.402], ["O", 0.5168, 0.3988, 0.8994], ["O", 0.8958, 0.2491, 0.6374], ["Hf", 0.6412, 0.8254, 0.1633], ["O", 0.3065, 0.8767, 0.9393], ["O", 0.3355, 0.1553, 0.71], ["O", 0.5714, 0.891, 0.3137], ["O", 0.2857, 0.3135, 0.9292], ["Hf", 0.516, 0.5549, 0.1614], ["O", 0.2993, 0.9469, 0.3824], ["O", 0.2156, 0.8844, 0.6631], ["O", 0.1544, 0.4523, 0.1017], ["Zn", 0.9753, 0.6197, 0.7858], ["Hf", 0.422, 0.8223, 0.4078], ["O", 0.0107, 0.8697, 0.9307], ["O", 0.037, 0.037, 0.6254], ["Zn", 0.3374, 0.7238, 0.1105], ["O", 0.8018, 0.3546, 0.8525], ["Hf", 0.6783, 0.3779, 0.9908], ["O", 0.8186, 0.4763, 0.087], ["O", 0.9933, 0.5441, 0.224], ["Hf", 0.493, 0.9012, 0.924], ["O", 0.4035, 0.0829, 0.9278], ["O", 0.5831, 0.2243, 0.7178], ["Zn", 0.6654, 0.9104, 0.4684], ["O", 0.3772, 0.5635, 0.0353], ["O", 0.2185, 0.2796, 0.266], ["O", 0.1371, 0.0467, 0.879], ["O", 0.5955, 0.1996, 0.9708], ["O", 0.5665, 0.747, 0.8417], ["O", 0.4157, 0.1517, 0.2432], ["Hf", 0.0641, 0.7148, 0.2531], ["O", 0.9267, 0.4884, 0.6738], ["O", 0.5918, 0.3892, 0.166], ["O", 0.8021, 0.406, 0.3333], ["O", 0.5771, 0.9846, 0.0769], ["O", 0.4113, 0.6878, 0.2819], ["Hf", 0.8648, 0.4314, 0.5136], ["Hf", 0.9074, 0.7529, 0.553], ["Hf", 0.9769, 0.3457, 0.7743], ["Zn", 0.4702, 0.121, 0.0846], ["O", 0.756, 0.8685, 0.0212], ["O", 0.0749, 0.0513, 0.3691], ["Hf", 0.2782, 0.2907, 0.5914], ["Zn", 0.2278, 0.7071, 0.6763], ["O", 0.7481, 0.7122, 0.6407], ["Hf", 0.1233, 0.4187, 0.3045], ["O", 0.8651, 0.6037, 0.4439], ["Hf", 0.9775, 0.9916, 0.7917], ["O", 0.8503, 0.6828, 0.8877], ["O", 0.6545, 0.6504, 0.2316], ["O", 0.4088, 0.4529, 0.2746], ["Hf", 0.8153, 0.5669, 0.2516], ["Zn", 0.5716, 0.0397, 0.6953], ["O", 0.5081, 0.5329, 0.4886], ["Hf", 0.4972, 0.2926, 0.3041], ["O", 0.8285, 0.8749, 0.4333], ["O", 0.6778, 0.046, 0.5665], ["O", 0.1761, 0.7449, 0.1065], ["O", 0.1857, 0.5949, 0.3189], ["O", 0.8484, 0.0932, 0.8589], ["O", 0.5397, 0.8136, 0.5385], ["O", 0.0625, 0.4943, 0.882], ["Zn", 0.7531, 0.2199, 0.7474], ["O", 0.7093, 0.3534, 0.5516], ["O", 0.6535, 0.9672, 0.846], ["O", 0.6551, 0.217, 0.3256], ["Hf", 0.9852, 0.4116, 0.0586], ["Hf", 0.544, 0.3947, 0.6068], ["Hf", 0.1476, 0.9173, 0.0333], ["O", 0.8811, 0.7373, 0.2042], ["O", 0.4506, 0.2932, 0.482], ["O", 0.051, 0.7002, 0.6503], ["Zn", 0.156, 0.9156, 0.4991], ["O", 0.8775, 0.8735, 0.7097], ["O", 0.8193, 0.0437, 0.1853], ["Zn", 0.7174, 0.1855, 0.49]]}, "run_times": ["r²SCAN and HSE06 on the channel's crystal in our DFT code (8 atoms): 8 s on 16 vCPUs (Intel Xeon).", "melt, quench and vibrations of the glass with PET-MAD, 6 runs (108 atoms): 2,441 to 2,652 s each on 4 vCPUs (AMD EPYC).", "r²SCAN relaxation of the glass in our DFT code, 6 runs (108 atoms): 126 to 662 s each on 16 vCPUs (AMD EPYC, Intel Xeon).", "levels of the glass in our DFT code, once with HSE06 and twice with dielectric-dependent PBE0, 6 runs (108 atoms): 443 to 1,115 s each on 16 vCPUs (AMD EPYC, Intel Xeon).", "melt and quench of the insulator on the channel with PET-MAD, 10 runs (280 atoms): 715 to 3,038 s each on 16 vCPUs (AMD EPYC, Intel Xeon).", "r²SCAN relaxation of the stack in our DFT code, 10 runs (376 atoms): 343 to 700 s each on 16 vCPUs (AMD EPYC, Intel Xeon)."]}